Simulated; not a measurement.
{"formula": "Mn2RhAuN", "space_group": "P4/mmm", "property": "electric field gradients and quadrupole couplings", "method": {"name": "r²SCAN", "program": "dft", "known_error": "These runs use the DFT code's usual PAW data, as the ground state did."}, "notes": ["The gradients are for atoms at rest. Vzz is the tensor's principal value of largest size. A coupling is the size of eQVzz/h, for the isotope's tabulated quadrupole moment Q (Stone, IAEA, INDC(NDS)-0833, 2021).", "Spin–orbit coupling is left out, which can move the gradients at and beside Au. In our tests it moved some heavy elements' by next to nothing, and Bi's in Bi₂Se₃ by over half.", "The gradients are those of the magnetic state, whose order, uneven filling of the orbitals or slight distortion can give a site a gradient or an asymmetry that the structure's symmetry forbids. Where it makes a site's atoms differ, the largest is given. An NQR line leaves out the hyperfine field of that order, which would split it.", "The remaining notes are on the crystal's structure and ground state.", "r²SCAN can give a metal moments that are too large, or that the real one lacks, and can choose the wrong order.", "r²SCAN's large moments on Mn made several metals' volumes over 5% too large in our tests."], "caution": "Some of these results are doubtful; see the notes after them.", "values": {"sites": {"Mn": {"Vzz_1e21_V_per_m2": -8.35, "asymmetry": 0.25, "isotope": "55Mn", "quadrupole_coupling_size_MHz": 66.6, "highest_NQR_line_MHz": 19.7}, "Rh": {"Vzz_1e21_V_per_m2": null}, "Au": {"Vzz_1e21_V_per_m2": 11.8, "asymmetry": 0.0, "Vzz_axis": "along c", "isotope": "197Au", "quadrupole_coupling_size_MHz": 156, "highest_NQR_line_MHz": 77.9}, "N": {"Vzz_1e21_V_per_m2": 2.5, "asymmetry": 0.0, "isotope": "14N", "quadrupole_coupling_size_MHz": 1.24, "highest_NQR_line_MHz": 0.926}}}, "structure": {"cell": {"a": 3.987, "c": 4.107}, "sites": [["Mn", "2e", 0, 0.5, 0.5], ["Rh", "1a", 0, 0, 0], ["Au", "1c", 0.5, 0.5, 0], ["N", "1b", 0, 0, 0.5]], "relaxed_in": "r²SCAN", "starting_structure": "a calculated one from the Alexandria database"}, "ground_state": {"method": "r²SCAN", "program": "dft", "energy_above_hull_meV_per_atom": 1, "magnetic_order": "antiferromagnetic"}, "notes_on_the_results": {"notes": ["In 10²¹ V/m², Vzz comes out as −0.1 (asymmetry 0.00) at Rh. That isn't given as a value, since it changes much with the k-points.", "By Löwdin's projections in the DFT code, Au's d orbitals hold 9.69 electrons, and dxy + dx²−y² − (dxz + dyz)/2 − dz² is +0.02, with z along the axis of Vzz. These counts move charge from anions to cations, so they compare only between sites with like neighbours, and to about 0.03 electron. A positive imbalance makes Vzz more positive, but uneven p orbitals, which aren't counted, often outweigh it.", "The gradient at Au is less sure than the known error says. Those of linear gold(I) were 11 to 38% too small, and those of square-planar gold(III) up to 1.9 mm/s off, most of all where the measured one is near zero.", "At Mn and N, a coarser mesh of k-points may change the gradient by up to a quarter, or by 0.04 × 10²¹ V/m² where it is small."]}, "run_times": {"this_property": ["r²SCAN single point with electric field gradients (10 atoms, 3,072 k-points, spin-polarised): 46 s on 16 vCPUs (Intel Xeon).", "r²SCAN single point with electric field gradients on a coarser k-mesh as a check (10 atoms, 1,440 k-points, spin-polarised): 1.7 min on 4 vCPUs (Intel Xeon).", "r²SCAN single point (10 atoms, 648 k-points, spin-polarised): 62 s on 4 vCPUs (Intel Xeon).", "Together these used 23 vCPU-minutes."]}}